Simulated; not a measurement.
{"step": "MoO2Br2* → MoO2Br* + Br*", "covered_by": "H*, 6 in the cell, or 5.3 a nm²", "face": "Mo(110)", "about": "Part of a network of reactions for the thermal atomic layer deposition of Mo on itself. The slab was cut from the crystal at rev-vdW-DF2's lattice (a = 3.149 Å), and is 6.7 Å thick, with its lowest 50% of atoms held. In rev-vdW-DF2's tests of this slab with Cl, CO and an adatom, a finer k-mesh than the energies' moved an energy of adsorption by up to 0.03 eV (1.5%), a wider cell (where the site was the same) by 0.02 eV (0.8%), and more held layers by 0.02 eV (0.9%), where the percentages are of those energies' mean size. ", "method": "Plane-wave PAW DFT in our DFT code. rev-vdW-DF2 made the structures and vibrations, from starts that learned potentials proposed, and r²SCAN+rVV10, optB88-vdW and RPBE are single points on those structures. optB88-vdW is close kin to rev-vdW-DF2, so their agreement shows little. RPBE has no dispersion, so it binds large fragments too weakly, to the slab and to each other. A star marks what is adsorbed. Energies are electronic, with no zero-point energy unless they say so. PET-MAD ran with D3 dispersion. The slab is Mo64, with its lowest 32 atoms held, in a cell of 1.12 nm² by 22.5 Å, with a dipole correction. Its k-mesh is 2×2 shifted for structures and 3×3 for energies, which are extrapolated from a Gaussian smearing of 0.2 eV. Each energy had a search for lower electronic states. rev-vdW-DF2's also tested for a magnet, and the other methods have spin only where it found one. In a bond or a structure the slab's atoms are marked (s) and the layer's (l), and z is from the slab's highest atom under the layer alone. Atoms count as bonded within 1.22 times the sum of their covalent radii plus 0.1 Å, and hollows of different stacking aren't told apart. Wavenumbers are with the slab held still, so by the reduced mass the stretch of a bond to one of its atoms is too low, by up to about half where that atom is much the lighter. The layer is held still too, so the stretch of a heavy atom's bond to one of its light atoms can be several times too low. The layer's copies are spectators, and whatever the equation names is added to them. Every structure has that same count, which stay whole on the slab but are arranged anew, and its energy is taken against the layer alone, as its own search arranged it, which needn't be the lowest way. What is added can squeeze the spectators into the rest of a small cell, which can cost more than on a wide face at this coverage. Only a metal atom that is added, bare or in a complex, may bond to spectators, and not if one of its ligands is their like. Any other bond to one counts as another species, and so as another step. Whether such a layer would form, or last at a process's temperature, isn't tested here. Each reactant and product is at its lowest found, in a cell of its own with the whole layer. But MoO2Br2* was sought by landing the free molecule, so a lower form may lie behind a barrier. A path may pass through such a form, and the values still count from the given one.", "the_layer_alone_in_rev-vdW-DF2": {"copies_by_their_bonds": {"H to 3 Mo": 6}}, "search": "The learned potential PET-MAD began 18 scans and 40 guesses with the bonds half made, tried tops in 64 further arrangements of the spectators, and refined the lowest. DFT tried 3 of its lowest paths, and a lower one may exist. Moves between sites, of the spectators too, are taken to be faster than the step.", "known_errors": ["Against 15 barriers of small molecules on Ru, Rh, Ir and NiAl, derived from measurements (three are those of functionals that match molecular beams, one of them RPBE), the mean absolute error was 0.41 eV (46% of the mean size) in rev-vdW-DF2, 0.50 (55%) in r²SCAN+rVV10, 0.35 (39%) in optB88-vdW and 0.16 (18%) in RPBE. On average rev-vdW-DF2 put the 7 from the gas 0.56 eV (77%) too low, the 5 splittings on the surface 0.29 eV (31%) too low and the 3 recombinations 0.28 eV (22%) too high. In rev-vdW-DF2, 29 differences between them of over 0.2 eV (0.87 on average) were 58% off, and 86% had the right sign. So rev-vdW-DF2 missed our pass mark (0.2 eV and 25%, with differences under 50% off and 85% right in sign). RPBE met it. Trends between faces are barely tested. No measured case had a halogen, a precursor or a large ligand, or was on Mo or a silicide.", "In all 26 whole reactions that were checked against tabulated enthalpies (of metal halides, carbonyls and RuO₄), all four methods put the way from the gaseous precursor to the film too far uphill, by a mean 1.6 to 1.9 eV a molecule (47% to 57% of the mean size). Their spread doesn't show this error, and how it's shared among the steps is unknown.", "That check is of clean faces. Among spectators only two values were checked, water's binding among O on Ru and CO's barrier to burning among O on Rh (with 0.44 of a layer, against the measured 0.5), and the mean absolute error was 0.18 eV (20% of the mean size) in rev-vdW-DF2, 0.33 (37%) in r²SCAN+rVV10, 0.18 (21%) in optB88-vdW and 0.27 (30%) in RPBE. These are too few for a pass.", "A lower arrangement may exist. A fragment that is no step's reactant has seldom had such a start.", "Of 161 random states and tops on covered faces, a search twice as long from another seed found one lower by over 0.1 eV for 29 (18%), by 1.12 eV at most, and only a higher one for 25. It found one for 1 of the 2 that had none.", "In 14 random cases with no spin in the narrower cells, VASP's r²SCAN+rVV10 gave the saddles' heights over their two ends within 0.008 eV of this program's on average (1.0% of their mean size), and 0.04 eV at worst."], "outcome": "The top is a saddle that was converged on DFT's forces, with a negative curvature along its mode. DFT relaxations from its two sides gave the structures before and after it. Those could stop at 0.05 eV/Å, so either may be a shelf and no true minimum.", "top_above_the_reactants_eV": {"covered": {"rev-vdW-DF2": 0.44, "r²SCAN+rVV10": 0.47, "optB88-vdW": 0.4, "RPBE": 0.42, "range": "0.07 eV, 16% of their mean size (0.07 eV without RPBE)"}, "clean": {"rev-vdW-DF2": 0.26, "r²SCAN+rVV10": 0.3, "optB88-vdW": 0.25, "RPBE": 0.23}}, "top_above_the_free_molecule_eV": {"covered": {"rev-vdW-DF2": -4.9, "r²SCAN+rVV10": -5.48, "optB88-vdW": -4.86, "RPBE": -2.74, "range": "2.74 eV, 61% of their mean size (0.62 eV without RPBE)", "signs": "agree"}, "clean": {"rev-vdW-DF2": -5.18, "r²SCAN+rVV10": -5.75, "optB88-vdW": -5.12, "RPBE": -3.07}}, "rise_of_the_top_from_the_clean_face_eV": {"rev-vdW-DF2": 0.28, "r²SCAN+rVV10": 0.27, "optB88-vdW": 0.26, "RPBE": 0.33, "range": "0.07 eV, 25% of their mean size (0.02 eV without RPBE)", "signs": "agree"}, "entrance": "PET-MAD pressed the molecule through the layer onto the slab and lifted it off in several ways, and DFT relaxed only the highest point of the lowest one or two, with the height of its centre held and springs that keep its bonds from stretching far, which can raise it. A point whose layer then moved by over 0.8 Å is passed over, so the easiest way in may be lower. It lay 3.1 Å from the slab, and at -0.79 eV against the free molecule in rev-vdW-DF2. So no clear barrier over the gas was seen, but the potential may hide one further in. In rev-vdW-DF2 it takes 1.0 eV/Å to hold it there, so it's on a steep slope, and the top lies elsewhere.", "rates": {"about": "By transition-state theory, at kT/h over the highest in free energy of the top and the two sides, with no tunnelling, diffusion or count of equivalent paths. Where two fragments meet, a constant is per site, and is to be multiplied by both coverages. The adsorbate's atoms vibrate harmonically on a rigid slab, with imaginary modes and those under 50 cm⁻¹ raised to that, which understates the entropy of what is loosely bound. They leave out the layer's own vibrations and the entropy of its arrangements. The products apart have no energy here, so no rise to them is counted.", "°C": [200, 300, 400], "forward": {"rev-vdW-DF2_zero_point_change_to_the_top_eV": -0.01, "rev-vdW-DF2_prefactor_over_the_top_at_300_°C_per_s": "2.4e+12", "log10_rate_constant_per_s": {"rev-vdW-DF2": [7.8, 8.6, 9.2], "r²SCAN+rVV10": [7.5, 8.4, 9.0], "optB88-vdW": [8.2, 8.9, 9.5], "RPBE": [8.0, 8.8, 9.3], "range": [0.7, 0.5, 0.5], "range_without_RPBE": [0.7, 0.5, 0.5]}}, "from_the_gas": {"about": "Of an ideal gas that is trapped at every collision, and then either leaves or takes this step, on 15 sites a nm². It assumes a free way to where the path begins, which may be a ready hole in the layer, so the real chance may be orders of magnitude lower.", "collisions_per_site_and_s_at_10_Pa": [4800.0, 4300.0, 4000.0], "log10_chance_per_collision_if_the_way_in_is_free": {"rev-vdW-DF2": [0.0, 0.0, 0.0], "r²SCAN+rVV10": [0.0, 0.0, 0.0], "optB88-vdW": [0.0, 0.0, 0.0], "RPBE": [0.0, 0.0, 0.0], "range": [0.0, 0.0, 0.0], "range_without_RPBE": [0.0, 0.0, 0.0]}}}, "in_rev-vdW-DF2": {"apart": {"MoO2Br2*": "Mo to 4 Mo; Br to 2 Mo; Br to 3 Mo; O to 2 Mo; O to 3 Mo"}, "along_the_path": {"before": {"eV_against_the_top_on_the_structures_mesh": -0.26, "parting_Mo1–Br2_Å": 2.62, "bonded": "Mo to 4 Mo; Br to 1 Mo; Br to 2 Mo; O to 2 Mo; O to 3 Mo"}, "top": {"eV_against_the_top_on_the_structures_mesh": 0.0, "parting_Mo1–Br2_Å": 3.17, "bonded": "Mo to 4 Mo; Br to 3 Mo; Br to 2 Mo; O to 2 Mo; O to 3 Mo"}, "after": {"eV_against_the_top_on_the_structures_mesh": -0.15, "parting_Mo1–Br2_Å": 3.87, "bonded": "Mo to 4 Mo; Br to 3 Mo; Br to 2 Mo; O to 2 Mo; O to 3 Mo"}}, "at_the_top": {"bonds_to_the_slab_Å": {"Mo1–Mo(s)": [2.27, 2.67, 2.99, 3.36], "Br2–Mo(s)": [2.73, 2.79, 3.1], "Br3–Mo(s)": [2.72, 2.85], "O4–Mo(s)": [2.07, 2.12], "O5–Mo(s)": [2.1, 2.16, 2.19]}, "own_bonds_Å": {"Mo1–Br2": 3.17, "Mo1–Br3": 2.69, "Mo1–O4": 2.0, "Mo1–O5": 2.09}, "bader_charge_e": -2.21, "bader_charges_e": {"Mo1": 0.99, "Br2": -0.52, "Br3": -0.5, "O4": -1.06, "O5": -1.11}, "work_function_eV": {"the_layer_alone": 4.86, "with_it": 4.61}, "wavenumbers_cm-1": "71i 70 75 77 107 119 135 170 239 245 293 391 405 446 500", "to_the_nearest_spectators_Å": ["Br3–H(l) 3.20", "Br2–H(l) 3.39", "Br2–H(l) 3.46"], "structure_Å": "Mo1 0.00 0.00 1.87; Br2 2.37 -2.05 2.30; Br3 -1.69 -2.00 2.49; O4 0.95 1.76 1.71; O5 -1.81 0.93 1.38; Mo(s) -2.29 -0.80 0.13; Mo(s) 0.45 -0.85 -0.19; Mo(s) -0.41 1.95 0.09; Mo(s) 2.24 1.76 0.09; Mo(s) 1.41 -3.33 0.01; Mo(s) 4.09 -3.33 0.06; Mo(s) 3.15 -0.76 0.03; Mo(s) -1.35 -3.33 -0.01; Mo(s) -3.15 1.81 0.03; H(l) -0.02 -4.30 1.03; H(l) 4.64 0.16 1.08; H(l) 5.59 -2.45 1.11"}}, "doubts": ["Some of these results are doubtful; see the notes after them."], "notes_on_the_results": {"doubts": ["On PET-MAD 15 of 56 starts of MoO2Br2* broke up, so it may split where it reaches the slab, as most of those starts put it in a ready hole in the layer. Its state is only the lowest that stayed whole.", "On PET-MAD 97 of 112 starts of MoO2Br2* on the clean face broke up, so it may split as it lands. Its state is only the lowest that stayed whole."]}, "run_times": ["a search for a fragment's layers with the learned potential PET-MAD (90 atoms): 822 s on 16 vCPUs (AMD EPYC).", "anneals by molecular dynamics, and relaxations with a learned potential, and not DFT (70 atoms): 67 s on one shared H100.", "relaxations with a learned potential, and not DFT (70 atoms): 1 s on one shared H100.", "rev-vdW-DF2 relaxation of a slab in our DFT code, 5 runs (70 atoms): 33 to 78 s each on 16 vCPUs (AMD EPYC, Intel Xeon).", "rev-vdW-DF2 single point on a slab in our DFT code, with a search for lower electronic states, 3 runs (70 to 75 atoms): 25 to 1,005 s each on 16 vCPUs (AMD EPYC, Intel Xeon).", "a search for a fragment's poses with the learned potential PET-MAD (69 atoms): 492 s on 16 vCPUs (AMD EPYC).", "a search for a step's saddles with the learned potential PET-MAD, 2 runs (69 to 75 atoms): 241 to 792 s each on 16 vCPUs (AMD EPYC, Intel Xeon).", "a search for a fragment's poses among spectators with the learned potential PET-MAD (75 atoms): 650 s on 16 vCPUs (AMD EPYC).", "rev-vdW-DF2 search for a saddle and its ends in our DFT code, with the learned potential PET-MAD choosing the steps (75 atoms): 743 s on 16 vCPUs (AMD EPYC).", "r²SCAN+rVV10 single point on a slab in our DFT code, with a search for lower electronic states, 2 runs (70 to 75 atoms): 101 to 440 s each on 16 vCPUs (AMD EPYC, Intel Xeon).", "optB88-vdW single point on a slab in our DFT code, with a search for lower electronic states, 2 runs (70 to 75 atoms): 49 to 54 s each on 16 vCPUs (AMD EPYC).", "RPBE single point on a slab in our DFT code, with a search for lower electronic states, 2 runs (70 to 75 atoms): 43 to 83 s each on 16 vCPUs (AMD EPYC, Intel Xeon).", "rev-vdW-DF2 force constants of an adsorbate by finite differences in our DFT code (75 atoms): 443 s on 16 vCPUs (AMD EPYC)."]}